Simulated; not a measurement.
{"formula": "C2H7N4SBr", "space_group": "P-1", "property": "lattice thermal conductivity", "of": {"temperature_K": 600}, "method": {"name": "the phonons' Boltzmann equation with three-phonon, four-phonon and isotope scattering, and wave-like tunnelling between branches, on forces from r²SCAN+rVV10", "program": "The DFT code, phono3py 4.13 and FourPhonon 1.3, with our own scripts for the force constants", "known_error": "In our tests near 300 K, some in PBEsol, crystals that were too anharmonic for this method or had imaginary modes came out at 0.3 to 4 times the measured value."}, "notes": ["Wavevectors q are in the reciprocal axes of the conventional cell.", "The remaining notes are on the crystal's structure and ground state.", "In a crystal of molecules, the gap in r²SCAN+rVV10 was typically 35 to 45% narrower than by G₀W₀ in our tests."], "caution": "Some of these results are doubtful; see the notes after them.", "values": {"conductivity_W_per_m_K": null}, "structure": {"cell": {"a": 4.656, "b": 7.744, "c": 9.314, "alpha": 93.19, "beta": 91.52, "gamma": 103.93}, "sites": [["C", "2i", 0.0501, 0.1399, 0.2369], ["C", "2i", 0.2211, 0.6463, 0.6583], ["H", "2i", 0.058, 0.3871, 0.1754], ["H", "2i", 0.0061, 0.8923, 0.3036], ["H", "2i", 0.1935, 0.9731, 0.6017], ["H", "2i", 0.2293, 0.4473, 0.7929], ["H", "2i", 0.3207, 0.219, 0.0692], ["H", "2i", 0.2824, 0.0001, 0.1175], ["H", "2i", 0.432, 0.4464, 0.6378], ["N", "2i", 0.0642, 0.994, 0.6842], ["N", "2i", 0.023, 0.7001, 0.7482], ["N", "2i", 0.2397, 0.1226, 0.1373], ["N", "2i", 0.3092, 0.5076, 0.703], ["S", "2i", 0.3385, 0.7412, 0.5052], ["Br", "2i", 0.2758, 0.6993, 0.1033]], "relaxed_in": "r²SCAN+rVV10", "starting_structure": "a measured one from the Crystallography Open Database"}, "ground_state": {"method": "r²SCAN+rVV10", "program": "dft", "energy_above_hull_meV_per_atom": 52, "magnetic_order": "none"}, "notes_on_the_results": {"notes": ["The conductivity isn't settled, since at 600 K the calculated widths of its phonons are on average 76.4% of their frequencies, counting none as over 100%, and we trust this perturbation theory only up to 8%. Without four-phonon scattering, whose calculated rates are unsure once they are so high, the mean width would be 12.3%. The fitted force constants give no imaginary phonon.", "Much of the heat would pass by tunnelling between modes, which this method overestimates in a crystal of weakly bound layers, chains or molecules. The solution itself came to 3.34 W/(m K), as a mean over directions. That and the figures below may be far off, and count as no values. In our tests, crystals that were too anharmonic mostly came out at 0.4 to 0.9 times their measured conductivities, but CuI at 4 times. The force constants were fitted to the forces in 142 randomly displaced supercells, with Born charges found by perturbation theory with r²SCAN.", "By direction, the solution came to 2.46 W/(m K) along a, 4.56 along b and 3.66 along c, and its principal values are 0.18, 4.66 and 5.18. The lowest lies 36° from the normal to b and c. The lowest isn't settled, since much of it is tunnelling between modes, which this method overestimates across weakly bound layers or chains. The middle principal value, 4.66, may be too high, since 99% of it is tunnelling between modes, which this method overestimates across weakly bound chains or molecules.", "The heat capacity is 2.47 MJ/(m³ K). In displacements as large as classical thermal motion's, the cubic forces are 19% of the harmonic ones. The strongest bonds set that figure, which says little of a loosely held atom. Over all the modes, most of which carry little heat, the phonons' widths are on average 76.4% of their frequencies, and would be 12.3% without four-phonon scattering. Four-phonon collisions make 74% of the scattering of those that carry the heat.", "Half of the heat is carried by phonons below 33 cm⁻¹, and nine tenths below 105, in a spectrum that reaches 3555 and whose widest gap runs from 1724 to 3275. Half is carried by free paths of over 0.30 nm, in modes that hold 0.63% of the heat capacity. Half is carried by phonons that are faster than 1.7 km/s, and half by those that live longer than 0.18 ps. These medians follow whichever modes still carry the heat, so more scattering can raise them.", "By frequency, in steps of 50 cm⁻¹ from zero, the shares of the heat are 64, 25, 5, 0, 0, 0, 0, 0, 0 and 0%, with 5% above 500. By branch, counted from the lowest at each wavevector, the first 6 carry 29, 19, 16, 3, 5 and 3%, and the other 84 together 26%.", "These are the 8 modes with the largest shares of the heat on this mesh of 225 wavevectors, each with its number of equivalent wavevectors, its frequency, speed and lifetime, and their joint share: branch 1 at q = (1/9, 0, 1/5), ×2, 12 cm⁻¹, 2.1 km/s, 2.5 ps, 6.9%; branch 2 at q = (0, 0, 1/5), ×2, 14 cm⁻¹, 2.7 km/s, 0.85 ps, 4.3%; branch 1 at q = (0, 0, 1/5), ×2, 14 cm⁻¹, 1.9 km/s, 1.4 ps, 3.6%; branch 3 at q = (0, 0, 1/5), ×2, 22 cm⁻¹, 3.1 km/s, 0.51 ps, 3.3%; branch 1 at q = (2/9, 0, 1/5), ×2, 29 cm⁻¹, 2.8 km/s, 0.73 ps, 2.9%; branch 3 at q = (0, 1/5, 0), ×2, 33 cm⁻¹, 3.4 km/s, 0.28 ps, 2.9%; branch 3 at q = (1/9, 0, 0), ×2, 24 cm⁻¹, 3.1 km/s, 0.33 ps, 2.6%; branch 2 at q = (0, 1/5, 1/5), ×2, 24 cm⁻¹, 2.0 km/s, 0.79 ps, 2.1%. The modes nearest Γ also stand for the longer waves that the mesh misses, so their shares, and those of the lowest frequencies, depend on the mesh. The four-phonon rates are sampled at random, so the lifetime and share of a mode that is scattered mostly that way can be far off.", "It would be 4% higher without four-phonon scattering, the same with one isotope of each element, and the same by relaxation times. Tunnelling between modes gives 99% of it, or 3.3 W/(m K), which is left out of the shares of the heat above. In grains of 100 nm, whose walls scatter every phonon, it is 3.34 W/(m K), or 100% as much. That includes 3.3 W/(m K) of tunnelling, which was calculated again with the walls' scattering added to the modes' widths. Of the heat in those grains, tunnelling aside, half is carried below 34 cm⁻¹ and nine tenths below 105, and the lowest three branches carry 63%. Tunnelling isn't calculated again for the mean values without four-phonon scattering and with one isotope of each element, but is held at 3.3 W/(m K).", "By the fitted force constants, the lowest optical mode at Γ is 43 cm⁻¹, with 72% of its kinetic energy on Br and 17% on N; and the lowest mode of the waves that double the cell, at q = (1/2, 1/2, 0), is 21 cm⁻¹, with 53% of its kinetic energy on Br and 24% on N. Under 40 cm⁻¹ the fit can be off by tens of cm⁻¹, and can hide a weak instability. A mode can be low because its atoms are heavy, so these shares needn't show which atom is held most loosely.", "At 600 K its phonons are strongly damped. Heat then also shifts their frequencies, which is left out, and can change the value by a third or more. The widths and the four-phonon share may be too high, and the conductivity too low, since the crystal has stiff bonds, with phonons up to 3555 cm⁻¹, and where such bonds swing, as in a molecular ion, this method can overstate four-phonon scattering. Hydrogen's zero-point motion is large, and its effect on the force constants is left out. In our test, r²SCAN gave LiH 1.5 times its measured conductivity, and NaH 3 times a pressed pellet's.", "In its harmonic spectrum, by frozen waves, a mode at Γ or on the zone's boundary is too soft, beside the calculation's noise, to be sure of its frequency or that it's real.", "The remaining notes are on the crystal's structure and ground state.", "Its volume ends 6% smaller and its cell's a ends 6% shorter than in the measured structure from which it began. The calculation leaves out thermal and zero-point expansion."]}, "run_times": {"this_property": ["Drawing of randomly displaced supercells: 7 s on 4 vCPUs (AMD EPYC).", "r²SCAN+rVV10 single point, 146 runs: from 5 s (90 atoms, 4 k-points) to 31 s (150 atoms, 4 k-points) on 16 vCPUs, summing to 32 min.", "r²SCAN DFPT permittivity and Born charges with their ground state (30 atoms, 30 k-points, further k-points of its own for the field's response): 16 s on 16 vCPUs (Intel Xeon).", "phono3py and FourPhonon, phonon Boltzmann transport with three-phonon scattering and randomly sampled four-phonon processes, after a fit of force constants to given forces (30 atoms, 225 three-phonon q-points): 22 min on 32 vCPUs (AMD EPYC).", "Together these used 21 vCPU-hours."]}}